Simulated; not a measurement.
{"formula": "TlCdPS4", "space_group": "P2_1/m", "property": "effective masses", "method": {"name": "r²SCAN+rVV10 without spin–orbit coupling or phonons, as the bare bands' conductivity masses, averaged over each edge's carriers at 300 K", "program": "The DFT code and BoltzTraP2 26.3.1", "known_error": "In our tests against HSE06 with spin–orbit coupling, r²SCAN's mean masses were 8% off for the electrons of 12 semiconductors and 13% off for the holes of nine, which were mostly too light."}, "notes": ["A carrier's mass is the harmonic mean over directions.", "The distance to the next band is the least at one k-point, among the states within 0.1 eV of the edge.", "Spin–orbit coupling on its heavy atoms can change the masses markedly.", "Coordinates of k are in the reciprocal axes of the conventional cell.", "The remaining notes are on the crystal's structure and ground state.", "The gap in r²SCAN+rVV10 is typically 20 to 30% too narrow, by our tests."], "caution": "The crystal's structure or ground state is in some doubt; see the notes after the results.", "structure": {"cell": {"a": 6.204, "b": 6.642, "c": 8.318, "beta": 107.43}, "sites": [["Tl", "2e", 0.2476, 0.25, 0.0667], ["Cd", "2e", 0.2342, 0.25, 0.5492], ["P", "2e", 0.7898, 0.25, 0.6777], ["S", "2e", 0.5823, 0.25, 0.4357], ["S", "2e", 0.6073, 0.25, 0.8427], ["S", "4f", 0.0077, 0.007, 0.7152]], "relaxed_in": "r²SCAN+rVV10", "starting_structure": "a calculated one from the Alexandria database"}, "values": {"electron_mass_mₑ": 0.4, "electron_masses_by_direction_mₑ": {"at 14° from c": 0.27, "along b": 0.43, "at 14° from the normal to the bc plane": 0.7}, "electron_density_of_states_mass_mₑ": 0.42, "effective_density_of_conduction_states_at_300_K_per_cm3": 6.9e+18, "conduction_bottom_at": "zone-boundary point k = (0, 0, 0.5)", "distance_to_the_next_conduction_band_eV": 0.99, "hole_mass_mₑ": 0.86, "hole_masses_by_direction_mₑ": {"at 18° from c": 0.51, "at 18° from the normal to the bc plane": 0.94, "along b": 2.1}, "hole_density_of_states_mass_mₑ": 1.7, "effective_density_of_valence_states_at_300_K_per_cm3": 5.4e+19, "valence_top_at": "near k = (0, 0.18, 0.5)", "distance_to_the_next_valence_band_eV": 0.11}, "ground_state": {"method": "r²SCAN+rVV10", "program": "dft", "energy_above_hull_meV_per_atom": 17, "magnetic_order": "none"}, "notes_on_the_results": {"notes": ["The remaining notes are on the crystal's structure and ground state.", "The crystal's relaxation moved far from the starting structure."]}, "run_times": {"this_property": ["r²SCAN+rVV10 single point with band energies, 6 runs (14 atoms, 30 k-points): from 12 s (bands at 55 k-points) to 46 s (bands at 278 k-points) on 16 vCPUs, summing to 2.2 min.", "BoltzTraP2, band interpolation and Boltzmann transport (14 atoms, 6 bands, 682 irreducible k-points): 22 s on 4 vCPUs (Intel Xeon).", "Together these used 37 vCPU-minutes."]}}